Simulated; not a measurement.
{"film": "amorphous InGaZnO₄ of low density (5.24 g/cm³)", "defect": "one F in place of an O", "series": "F atoms in place of O in amorphous InGaZnO₄ of low density (5.24 g/cm³), from site to site", "method": "Plane-wave PAW DFT in our DFT code, at the one k-point (¼, ¼, ¼) and at the film's own fixed lattice. r²SCAN found the structures, with the middle of a smooth cutoff at 330 eV in the searches and then at 540 eV. HSE06, DD-PBE0 and HISS are single points at those structures, at 510 eV. DD-PBE0 has 1/ε∞ = 0.307 of exact exchange, by the film's calculated ε∞, and HISS is a double range-separated hybrid. An even number of electrons was relaxed without spin, and then tested for a lower magnetic state in r²SCAN, but not in the hybrids. \"HSE06, relaxed\" is no single point, but has each structure converged again in HSE06. At each charge DFT relaxed starting structures about the site. Where a first round of those gave a form of the wanted sort, with an even number of electrons, a learned potential proposed more. The lowest form of that sort was taken, which needn't be the lowest in the cell. Where hops were searched, it then settled, step by step, into any lower minimum that it reaches with its charge kept, either over less than 0.2 eV or, if that minimum is no hop away, by a way no higher than its lowest hop. The film wasn't annealed about it. At +1 it's the ion F⁻ at the chosen O's site, or within 2.5 Å of it. At −1, r²SCAN searched for a form that traps two further electrons on metals, of which one lies within 4.2 Å of that site or of the ion. Where there is none, or the level (+1/−1) lies over the conduction edge, it's a shallow donor as far as this search shows, and any such trap is at most metastable. Its starts had the ion at or beside its site, so that form and level are for an ion that has had no time to diffuse away. Parting into a neutral vacancy and a distant ion is often lower, and is estimated apart, where both were calculated. That adds the vacancy's formation energy to that of the added ion that is its cell's lowest in r²SCAN, with no interaction or barrier. Charge 0 wasn't searched, since all three traps of one electron that we tested gave it to the band in a larger cell. A formation energy has the Fermi level at the same method's conduction edge, counts F from ½F₂ and O from ½O₂ at rest, and has Kumagai and Oba's correction for a charge's images. A level (q/q′) is the Fermi level at which those charges' lowest forms tie. Unless they say otherwise, levels are counted from the same method's conduction edge in the perfect cell, with its atoms at rest, so a positive one is in the band. The valence edge is that cell's highest filled level, and a level under it means that the holes would rather be in the band. Two charges' forms may lie at different places, and what is calculated from both then includes the energy of that move. The edges are from a 2×2×2 mesh through Γ. Electrons that spread over more than a quarter of the atoms are the band's, and give no value. Atoms' charges and spins, lengths and harmonic wavenumbers are r²SCAN's, the last with all but the defect's own atoms held. A free energy adds the ideal gases, those atoms' modes and an O₂'s spin states, less the chosen O's three modes for each O of the film that those atoms include or replace, and no other change in the film's vibrations or edges. To see whether the glass itself had relaxed, each of r²SCAN's forms was undone and relaxed, which can miss a gain. A form one hop away wasn't, and may include one. It's the end of a hop that was recorded, and others may end lower. In, Ga and Zn count as bonded to O, F or N within 2.65, 2.35 and 2.5 Å, and to Cl within 0.35 more. Two anions are bonded within 2.1 Å, or 2.3 with Cl. A metal's count of O leaves out an added O₂. Its bond to O is broken or made if it passes that length by 0.15 Å on both sides. Coordinates are in Å from the middle of the defect's anions, or from the O that has most of a lone hole, as are a form's distances to the chosen site and to other forms. The film's change leaves out any atom that is added or taken out, with its bonds.", "film's_making": "The film is modelled by 8 cubic, periodic and stoichiometric cells of 168 atoms, with no surface and no hydrogen of their own. A learned potential cooled each from a melt, at 10 K/ps from 1,900 to 700 K, in a swollen box that it then released, which left it less dense, with wider voids. r²SCAN relaxed the cells to zero pressure, though a cube keeps a shear stress of about 1 GPa, and aged them: it put a vacancy (neutral, and +2) or a proton at each O, or a hydride beside each metal atom, relaxed, undid that and relaxed again, and kept any form that was over 0.04 eV lower with no O–O or metal–metal bond. A wider search can still find lower ones. A sputtered or ALD film isn't made so, and its structure may differ.", "known_errors": "At 30 sites of ten such defects in three compositions, r²SCAN's search was repeated with up to twice the starts and other random shakes. Of their 55 forms, 51 kept their energy within 0.05 eV. The other four differed by 0.3 to 0.5 eV (20 to 35% of r²SCAN's mean gap), two each way, so a search can miss a lower form. The two that fell were among the five traps beside F or Cl, so the level (+1/−1) may well be too high, there by 0.15 eV. In cells four times as large, relaxed again in r²SCAN at the lower cutoff and with no new search, 55 formation energies moved by 0.13 eV, and 39 levels by 0.12 (root mean squares; both about 9% of that gap). Those of charged added O, of two holes and of two trapped electrons moved by up to 0.5. At the same structures, 16 r²SCAN levels differed in VASP by 0.04 eV, and 47 formation energies by 0.08 (root mean squares; 3 and 6% of that gap). From each method's conduction edge, 27 two-electron levels of added O, and of N, F or Cl in an O's place, lay on average 0.60 eV higher in r²SCAN than in the RPA with G₀W₀'s edge, and 0.42 higher in HSE06 (20 and 14% of G₀W₀'s gap). DD-PBE0's and HISS's differed from the RPA's by 2 and 4% of it (root mean squares).", "lab_check": "No energy or level of this defect in an amorphous film was compared with a measurement, so those and their trends with composition are unchecked. In crystals, the enthalpies of making ZnF₂ and GaF₃ from their metals' oxides and F₂, with O₂ given off, were compared with measured ones, at 298 K and with r²SCAN's harmonic modes. HSE06's were 2.5% off (0.05 eV for each F; a root mean square), within our bar of 0.2 eV, r²SCAN's and DD-PBE0's 3%, and HISS's 6%. In crystalline In₂O₃ and ZnO, r²SCAN's search found no form that traps further electrons. That agrees with measured films of In₂O₃ and (Mg,Zn)O, in which F is a shallow donor, though most of their F gives no carrier. HSE06's gap of amorphous InGaZnO₄ is 21% under measured ones, and DD-PBE0's and HISS's are 8 to 9% over.", "cell": {"atoms": "In24 Ga24 Zn24 O96", "side_Å": 13.43, "film's_density_g/cm³": 5.24}, "site": "cell 1, site 110 (InGaZn), an O that was chosen at random, apart from its cell's others", "that_O_in_the_perfect_film": {"its_metals_(and_how_many_O_each_has)": "Ga at 1.82 Å (4 O), Zn at 1.90 Å (4 O), In at 2.11 Å (4 O)", "Bader_charge_e": -1.32, "electron's_potential_energy_over_the_mean_at_O_eV": 0.11, "atoms_within_3.5_Å_of_it_xyz": "O 0.00 0.00 0.00; Ga 1.12 -0.87 1.14; Zn -1.06 -0.95 -1.27; In 0.03 1.96 0.77; O 2.47 0.43 1.42; O -1.54 2.54 -0.39; O 0.13 1.27 2.71; O 0.26 -1.65 2.53; O -2.94 -0.68 -0.51; Zn -2.84 1.24 0.18; O 0.07 -2.55 -1.80; O 2.11 -2.28 0.44; O -2.64 0.69 2.02; O 1.55 3.09 0.03; O -1.53 -0.59 -3.09"}, "cell's_gap_eV": {"r²SCAN": 1.5, "HSE06": 2.66, "DD-PBE0": 3.92, "HISS": 3.55, "HSE06, relaxed": 2.73}, "calculated_static_permittivity_in_the_correction": 10.0, "charges": [{"charge": "+1", "starting_structures": "23", "it_is": "a fluoride ion", "its_anions": [{"atom": "F", "its_metals_(and_how_many_O_each_has)": "Ga at 1.90 Å (4 O), Zn at 2.06 Å (3 O), In at 2.62 Å (4 O)", "Bader_charge_e": -0.8}], "from_the_chosen_site_Å": 0.06, "film's_change": {"furthest_move": "O by 0.54 Å", "move_over_0.5_Å": "1 O", "bonds_made": "1 In–O and 1 Ga–O"}, "atoms_within_3.5_Å_xyz": "F 0.00 0.00 0.00; Ga 1.06 -0.72 1.41; Zn -1.20 -1.13 -1.23; In 0.02 2.38 1.10; O 0.17 0.92 2.56; O 1.99 -2.09 0.49; O -1.51 2.52 -0.22; O 2.48 0.50 1.53; O -2.90 -0.70 -0.39; O 0.02 -2.55 -1.74; Zn -2.82 1.23 0.32; O 0.10 -1.77 2.55; O 1.55 3.08 -0.05; O -1.55 -0.58 -3.04", "its_own_atoms'_wavenumbers_cm⁻¹": [429, 254, 169], "formation_energy_eV": {"r²SCAN": -0.87, "HSE06": -0.58, "DD-PBE0": -0.06, "HISS": -0.16, "HSE06, relaxed": -0.54}, "of_which_the_images'_correction_in_r²SCAN_eV": 0.15, "to_add_for_a_free_energy_eV": {"against": "1 bar of F₂ and 0.2 bar of O₂", "100 °C": -0.07}}, {"charge": "−1", "starting_structures": "35, of which 23 shared their charge with a band, or had no bond to hold it", "it_is": "a fluoride ion, with two electrons trapped near it", "its_anions": [{"atom": "F", "its_metals_(and_how_many_O_each_has)": "Ga at 1.88 Å (4 O), Zn at 2.02 Å (3 O), Zn at 2.37 Å (3 O)", "Bader_charge_e": -0.8}], "trapped_electrons": {"of_the_highest_filled_level": "In with 4 O has 32% (and gains 0.82 e)"}, "from_the_chosen_site_Å": 0.23, "film's_change": {"furthest_move": "In by 1.16 Å", "move_over_0.5_Å": "1 In and 1 Zn", "bonds_broken": "1 Zn–O", "bonds_made": "1 Ga–O"}, "atoms_within_3.5_Å_xyz": "F 0.00 0.00 0.00; Ga 1.19 -0.39 1.40; Zn -1.08 -1.10 -1.31; Zn -2.04 1.17 0.31; O 0.40 1.18 2.48; O -2.74 -0.56 -0.44; O -1.14 2.54 -0.55; O 2.13 -1.83 0.46; O 0.34 -1.55 2.55; O 0.18 -2.47 -1.80; O 2.73 0.68 1.50; O -2.46 0.70 2.10; O -1.39 -0.46 -3.09; In -0.08 3.18 1.31", "its_own_atoms'_wavenumbers_cm⁻¹": [465, 263, 158], "trapped_electrons'_Kohn–Sham_level_from_the_conduction_edge_eV": {"r²SCAN": 0.21, "HSE06": -0.11, "DD-PBE0": -1.01, "HISS": -0.32, "HSE06, relaxed": -0.46}, "formation_energy_eV": {"r²SCAN": -0.06, "HSE06": -0.11, "DD-PBE0": -0.49, "HISS": -0.08, "HSE06, relaxed": -0.17}, "of_which_the_images'_correction_in_r²SCAN_eV": 0.1, "to_add_for_a_free_energy_eV": {"against": "1 bar of F₂ and 0.2 bar of O₂", "100 °C": -0.06}}], "between_the_charges'_forms_in_r²SCAN_Å": {"+1 and −1": 0.3}, "levels_from_the_conduction_edge_eV": {"(+1/−1)": {"r²SCAN": 0.4, "HSE06": 0.24, "DD-PBE0": -0.21, "HISS": 0.04, "HSE06, relaxed": 0.19}}, "stablest_of_these_charges_at_the_conduction_edge,_before_any_hop": {"r²SCAN": "+1", "HSE06": "+1", "DD-PBE0": "−1", "HISS": "+1", "HSE06, relaxed": "+1"}, "those_methods_agree_on_it": false, "formation_energy_of_this_site's_bare_vacancy,_before_any_settling_elsewhere,_by_charge_eV": {"+2": {"r²SCAN": 4.17, "HSE06": 4.46, "DD-PBE0": 5.59, "HISS": 5.48, "HSE06, relaxed": 4.52}, "0": {"r²SCAN": 3.66, "HSE06": 3.5, "DD-PBE0": 3.63, "HISS": 3.95, "HSE06, relaxed": 3.5}}, "energy_of_filling_it_from_½F₂,_with_electrons_at_the_conduction_edge_eV": {"from charge 0 to +1": {"r²SCAN": -4.52, "HSE06": -4.09, "DD-PBE0": -3.69, "HISS": -4.11, "HSE06, relaxed": -4.04}, "from charge +2 to +1": {"r²SCAN": -5.04, "HSE06": -5.05, "DD-PBE0": -5.65, "HISS": -5.64, "HSE06, relaxed": -5.07}}, "if_it_parts_into_that_vacancy_and_a_distant_ion": {"added_ions_compared_in_this_cell": 2, "its_sum_with_the_neutral_vacancy's_eV": {"r²SCAN": 0.09, "HSE06": -0.15, "DD-PBE0": -0.64, "HISS": -0.44}, "level_(+1/−1)_with_that_sum,_from_the_conduction_edge_eV": {"r²SCAN": 0.48, "HSE06": 0.22, "DD-PBE0": -0.29, "HISS": -0.14}}, "notes": ["At charge −1, in r²SCAN and HSE06, the highest filled level lies over the conduction edge or within 0.3 eV of it, so in a larger cell the band may take its electrons.", "In r²SCAN, HSE06, HISS and relaxed HSE06 it's a shallow donor here, unless the ion can leave its site behind, and this form at −1 is at most metastable."], "note_on_the_runs": "A run of rough relaxations has up to four, with the time of all and the steps of the longest.", "run_times": ["rough r²SCAN relaxations of a search, in our DFT code, 20 runs (168 atoms): 150 to 2,996 s each on 4 vCPUs (AMD EPYC, Intel Xeon).", "relaxations with a learned potential, and not DFT (168 atoms): 7 s on one shared H100.", "r²SCAN relaxation and single point, in our DFT code, 2 runs (168 atoms): 350 to 627 s each on 8 vCPUs (Intel Xeon).", "single points in HSE06, DD-PBE0, HISS, with the search for lower states, in our DFT code, 2 runs (168 atoms): 49 to 61 s each on one H100.", "HSE06 relaxation and single point, in our DFT code, 3 runs (168 atoms): 22 to 28 s each on one H100.", "r²SCAN force constants by finite differences, in our DFT code, 3 runs (168 atoms): 244 to 475 s each on 8 vCPUs (AMD EPYC, Intel Xeon).", "the molecule F₂ in each method, with its modes, in our DFT code (2 atoms): 117 s on 8 vCPUs (AMD EPYC).", "the molecule O₂ in each method, in our DFT code (2 atoms): 46 s on one H200.", "rough r²SCAN relaxations of a search, in our DFT code (168 atoms): 51 s on 8 vCPUs (AMD EPYC).", "r²SCAN relaxation and single point, in our DFT code (168 atoms): 16 s on one H200.", "single points in HSE06, DD-PBE0, HISS, with the search for lower states, in our DFT code (168 atoms): 54 s on one H200.", "single points in r²SCAN, HSE06, DD-PBE0, HISS, with the search for lower states, in our DFT code (168 atoms): 133 s on one H200.", "single points in HSE06, with the search for lower states, in our DFT code (168 atoms): 43 s on one H200."]}